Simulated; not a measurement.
{"formula": "LaCoHf2N4", "space_group": "Cmcm", "property": "electric field gradients and quadrupole couplings", "method": {"name": "r²SCAN", "program": "dft", "known_error": "In our tests on 74 crystals, none a known magnet or with a U, 83 quadrupole couplings lay typically 10% from the measured ones, but small ones can be far off, and in four salts with nearly degenerate d orbitals Fe's Mössbauer splittings were mostly 1.6 to 3 times too large."}, "notes": ["The gradients are for atoms at rest. Vzz is the tensor's principal value of largest size. A coupling is the size of eQVzz/h, for the isotope's tabulated quadrupole moment Q (Stone, IAEA, INDC(NDS)-0833, 2021). A site's number counts its element's sites in the structure's order.", "Spin–orbit coupling is left out, which can move the gradients at and beside Hf. In our tests it moved some heavy elements' by next to nothing, and Bi's in Bi₂Se₃ by over half.", "The gradients are those of the magnetic state, whose order, uneven filling of the orbitals or slight distortion can give a site a gradient or an asymmetry that the structure's symmetry forbids. Where it makes a site's atoms differ, the largest is given. An NQR line leaves out the hyperfine field of that order, which would split it.", "The remaining notes are on the crystal's structure and ground state.", "r²SCAN can give a metal moments that are too large, or that the real one lacks, and can choose the wrong order.", "r²SCAN puts the magnetic metals Cr, Fe and Co too low in energy beside many of their compounds, so this crystal's energy above the hull may be too high."], "caution": "Some of these results are doubtful; see the notes after them.", "values": {"sites": {"La": {"Vzz_1e21_V_per_m2": -10.7, "asymmetry": 0.66, "isotope": "139La", "quadrupole_coupling_size_MHz": 53.4, "highest_NQR_line_MHz": 10.9}, "Co": {"Vzz_1e21_V_per_m2": 2.28, "asymmetry": 0.94, "Vzz_axis": "along a", "isotope": "59Co", "quadrupole_coupling_size_MHz": 23.2, "highest_NQR_line_MHz": 4.5}, "Hf": {"Vzz_1e21_V_per_m2": 7.39, "asymmetry": 0.62, "isotope": "177Hf", "quadrupole_coupling_size_MHz": 602, "highest_NQR_line_MHz": 124}, "N1": {"Vzz_1e21_V_per_m2": -1.35, "asymmetry": 0.51, "isotope": "14N", "quadrupole_coupling_size_MHz": 0.668, "highest_NQR_line_MHz": 0.586}, "N2": {"Vzz_1e21_V_per_m2": -0.98, "asymmetry": 0.56, "isotope": "14N", "quadrupole_coupling_size_MHz": 0.485, "highest_NQR_line_MHz": 0.432}, "N3": {"Vzz_1e21_V_per_m2": -0.75, "asymmetry": 0.73, "isotope": "14N", "quadrupole_coupling_size_MHz": 0.369, "highest_NQR_line_MHz": 0.344}}}, "structure": {"cell": {"a": 3.283, "b": 11.008, "c": 11.142}, "sites": [["La", "4c", 0, 0.1025, 0.25], ["Co", "4c", 0, 0.8395, 0.25], ["Hf", "8f", 0, 0.3658, 0.0535], ["N", "4a", 0, 0, 0], ["N", "4c", 0, 0.4361, 0.25], ["N", "8f", 0, 0.2631, 0.6079]], "relaxed_in": "r²SCAN", "starting_structure": "a calculated one from the Alexandria database"}, "ground_state": {"method": "r²SCAN", "program": "dft", "energy_above_hull_meV_per_atom": 41, "magnetic_order": "ferromagnetic", "kind_of_order_is_decided_in_this_method": false}, "notes_on_the_results": {"notes": ["By Löwdin's projections, Co's d orbitals hold 7.58 electrons, and dxy + dx²−y² − (dxz + dyz)/2 − dz² is +0.10, with z along the axis of Vzz. These counts move charge from anions to cations, so they compare only between sites with like neighbours, and to about 0.03 electron. A positive imbalance makes Vzz more positive, but uneven p orbitals, which aren't counted, often outweigh it.", "At La, Hf, N1, N2 and N3, a coarser mesh of k-points may change the gradient by up to a quarter, or by 0.04 × 10²¹ V/m² where it is small.", "Where the asymmetry is near 1, Vzz's sign and axis say little.", "The remaining notes are on the crystal's structure and ground state.", "The magnetic order is undecided, since the lowest states are too close to rank with confidence."]}, "run_times": {"this_property": ["r²SCAN single point with electric field gradients, 2 runs (16 atoms, spin-polarised): 60 s (450 k-points) and 1.9 min (960 k-points) on 16 vCPUs (AMD EPYC).", "r²SCAN single point (16 atoms, 768 k-points, spin-polarised): 1.9 min on 16 vCPUs (AMD EPYC).", "Together these used 76 vCPU-minutes."]}}